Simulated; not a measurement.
{"formula": "TlBiS2", "space_group": "R-3m", "property": "point defect", "of": {"defect": "Pb on Bi's site"}, "method": {"name": "r²SCAN+rVV10 supercell at one k-point, searched from several starting structures in PBEsol, corrected for its size, and set against HSE06's band edges", "program": "VASP 6.6.1, with our DFT code for the band edges and the permittivity, and pydefect 0.10.1 for the correction", "known_error": "Twenty-four acceptors' levels were 0.26 eV from measured ones on average, and mostly too deep; formation energies were 0.5 eV off for Schottky and Frenkel pairs, nearly all in halides, and a like calculation of neutral oxygen vacancies was 0.8 eV off."}, "notes": ["Charges from +1 to −1 were calculated, in a supercell of 48 atoms whose images lie 11.3 Å apart. There, at one mean-value k-point, away from Γ, VASP relaxed eight defect structures with PBEsol, and then, with r²SCAN+rVV10, the best at each charge that the defect held. A relaxation stops, often at its first step in the second functional, once it is predicted to gain under 4 meV more in the first or 8 meV in the second, and that gain is counted. One that runs out of steps may have up to 50 meV left. The size correction (after Kumagai and Oba) uses a static permittivity of 63 to 101 by axis.", "Spin–orbit coupling is left out, and could move a level in the 6p shell of Pb by half an eV or more, though hardly one in its 6s shell.", "Only the nearest neighbours are listed, so longer bonds may be left out.", "The remaining notes are on the crystal's structure and ground state.", "The ground state's two gaps alone don't show whether spin–orbit coupling has inverted the bands.", "Without spin–orbit coupling, the gap in r²SCAN+rVV10 of a compound of Pb, Bi or Po can be far wider than the real one, as it is in PbTe and Bi₂Te₃.", "With spin–orbit coupling a gap in r²SCAN+rVV10 is usually too narrow, unless the bands are inverted, so it needn't be nearer the real one than the gap without."], "caution": "Some of these results are doubtful; see the notes after them.", "structure": {"cell": {"a": 4.095, "c": 22.098}, "sites": [["Tl", "3a", 0, 0, 0], ["Bi", "3b", 0, 0, 0.5], ["S", "6c", 0, 0, 0.2376]], "relaxed_in": "r²SCAN+rVV10", "starting_structure": "a measured one from the Crystallography Open Database"}, "values": {"host_band_gap_eV": 0.83, "stable_charges": [0, -1], "transition_levels": [{"charges": "0/-1", "above_valence_band_eV": 0.0, "below_conduction_band_eV": 0.83, "kind": "shallow acceptor"}], "formation_energy_with_fermi_level_at_valence_band_top_eV": {"0": 0.28, "-1": 0.28}, "formation_energy_with_fermi_level_in_mid_gap_eV": -0.13, "growth_for_these_energies": {"favours_the_defect": "most", "chemical_potentials_from_elements_at_0_K_eV": {"Pb": -1.34, "Bi": -1.31}, "in_equilibrium_with": ["solid Tl₄Bi₂S₅ from the Materials Project", "solid PbS from the Materials Project", "solid Tl₂S₅ from the Materials Project"]}}, "ground_state": {"method": "r²SCAN+rVV10", "program": "our DFT code", "energy_above_hull_meV_per_atom": 0, "magnetic_order": "none"}, "notes_on_the_results": {"notes": ["Aligned by the mean electrostatic potential, HSE06's valence-band top lies 0.15 eV below r²SCAN+rVV10's, and its conduction-band bottom 0.07 eV above r²SCAN+rVV10's, whose gap is 0.61 eV with the supercell's settings. These values leave out spin–orbit coupling, which narrows the ground state's gap by 0.52 eV. Unless it is said below, a deep level stays put while those edges move, so its depth changes by that edge's shift.", "The level (0/−1) is shallow: no deeper state of its hole was found by a search that began in PBEsol, and a hydrogen-like model with a calculated band mass of 0.24 free-electron masses binds it by under 0.01 eV.", "At a charge of −1, it has 6 S at 2.93 Å, where Bi had 6 S at 2.84 Å.", "With the Fermi level at the valence-band top, the formation energy is 0.98 eV at a charge of +1. By these runs that charge is never stable, and in a larger cell the defect may not keep it.", "With the Fermi level less than 0.55 eV below the conduction-band bottom its energy is below zero, so it would form until it had pushed the Fermi level back."]}, "run_times": {"this_property": ["Our DFT code, r²SCAN single point, 2 runs (4 atoms): 3 s (100 k-points) and 3 s (392 k-points) on 4 vCPUs (AMD EPYC).", "Our DFT code, r²SCAN single point with band energies, 2 runs (4 atoms, 256 k-points): 3 s (bands at 14 k-points) and 5 s (bands at 150 k-points) on 4 vCPUs (AMD EPYC).", "Our DFT code, HSE06 single point with band energies (4 atoms, 196 k-points, bands at 1 k-point): 44 s on 16 vCPUs (Intel Xeon).", "Our DFT code, r²SCAN single point with band energies (4 atoms, 196 k-points, bands at 4 k-points): 7 s on 4 vCPUs (Intel Xeon).", "Our DFT code, r²SCAN DFPT Γ-point phonons, permittivity and Born charges with their ground state (4 atoms, 392 k-points, further k-points of its own for the field's response): 30 s on 16 vCPUs (Intel Xeon).", "Our DFT code, r²SCAN DFPT Γ-point phonons with their ground state (4 atoms, 1,728 k-points): 38 s on 16 vCPUs (Intel Xeon).", "pydefect, finite-size charge corrections, 9 runs: 2 to 3 s each on 4 vCPUs (AMD EPYC), summing to 22 s.", "Its runs, timed or not, include those on the perfect crystal, and any on an element, but not those behind its hull of competing phases."]}}